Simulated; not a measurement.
{"formula": "Na2CoPdO4", "space_group": "P2/m", "property": "band gap", "method": {"name": "HSE06, without phonons or spin–orbit coupling", "program": "dft", "known_error": "In our one test on a magnet of a 4d or 5d metal HSE06's gap was about 2 eV wider than the measured one, and in 44 magnetic insulators of 3d metals it missed by 0.7 eV on average."}, "notes": ["The least direct gap is taken within one spin.", "If this gap lies between the filled and the empty d levels of Co, HSE06 may overstate it, since in pyrite it sets such levels over 1 eV farther apart than GW does (Zhang and Jiang, 2021, Front. Chem. 9, 747972).", "HSE06's band edges were sought on its k-mesh, at points where the ground state's bands lie at or near their edges, and where its own levels pointed to a narrower gap. So a place that symmetry doesn't fix is usually taken from those bands, and is only rough.", "Coordinates of k are in the reciprocal axes of the conventional cell.", "The remaining notes are on the crystal's structure and ground state.", "r²SCAN+U can choose the wrong magnetic order, or give one to a crystal that really has none."], "caution": "Some of these results are doubtful; see the notes after them.", "structure": {"cell": {"a": 5.462, "b": 2.959, "c": 5.556, "beta": 111.28}, "sites": [["Na", "1a", 0, 0, 0], ["Na", "1e", 0.5, 0.5, 0], ["Co", "1f", 0, 0.5, 0.5], ["Pd", "1g", 0.5, 0, 0.5], ["O", "2m", 0.2038, 0, 0.7082], ["O", "2n", 0.2461, 0.5, 0.3136]], "relaxed_in": "r²SCAN+U (U = 2.3 eV on Co)", "starting_structure": "a calculated one from the Alexandria database"}, "values": {"band_gap_eV": 1.57, "gap_type": "between opposite spins", "valence_top_at": "zone-boundary point k = (0.5, 0.5, −0.5)", "conduction_bottom_at": "zone-boundary point k = (0.5, 0, −0.5)", "least_direct_gap_eV": 2.43, "least_direct_gap_at": "near k = (0.5, 0.31, 0)", "sizes_of_the_largest_moments_within_atomic_spheres_μB": {"Pd": 0.53, "O": 0.18}}, "ground_state": {"method": "r²SCAN+U", "program": "dft", "energy_above_hull_meV_per_atom": 87, "band_gap_eV": 0.3, "magnetic_order": "ferromagnetic"}, "notes_on_the_results": {"notes": ["The valence top is in the majority spin, and the conduction bottom in the other.", "HSE06 can hold up moments and open a false gap in a compound of a 4d or 5d metal that is really a metal, as many ruthenates and molybdates are.", "The remaining notes are on the crystal's structure and ground state.", "The gap depends on the magnetic order: on the k-points of the final runs in r²SCAN+U, an order with opposed spins at +1.7 meV per Pd has a gap about 0.4 eV wider than the given order's."]}, "run_times": {"this_property": ["HSE06 single point with band energies (8 atoms, 80 k-points, bands at 7 k-points, spin-polarised): 22 s on 16 vCPUs (Intel Xeon)."]}}